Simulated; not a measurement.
{"material": "amorphous Nd₀.₆Si₀.₄O₁.₇ on 4H-SiC", "family": "amorphous insulators on GaN and silicon carbide", "design": {"channel": "4H-SiC", "host": "Nd", "guest": "Si", "share": 0.4, "nitrogen": 0}, "what": "one cell of amorphous Nd₀.₆Si₀.₄O₁.₇", "formula": "Nd22O63Si15", "method": "Quenched from the melt with the learned potential PET-MAD, which also gave the vibrations, and relaxed with its cell in r²SCAN (our DFT code). The gap with vibrations is from one snapshot, so its difference from the gap at rest is noisy. A gap is at Γ. It passes over one filled level for every 20 anions, and up to as many empty ones that are spread over fewer than ten atoms. The optical permittivity is from r²SCAN in VASP.", "check_against_measurements": {"summary": "Barriers for holes were compared with 18 photoemission values from three groups, mostly of simple oxides on GaN. A change of insulator within one group's values was 0.63 eV off, against 1.03 eV for predicting no change, but among the metal oxides alone it was hardly better than predicting no change. Barriers for electrons failed the same check (1.6 eV off, no better than no change), and oxynitrides, the interface's own dipole and the other properties are unchecked.", "properties": {"barrier for holes": {"bar": "missed, with an error in a change of 0.63 eV, where 0.5 was allowed and predicting no change gives 1.03", "least_change_taken_as_resolved": "0.65 eV"}}, "failed": {"barrier for electrons": "an error in a change of 1.63 eV, against a bar of 0.50 and 1.60 for predicting no change"}}, "known_limit": "Against 12 measured cases on GaN and SiC, ten of this method's conduction edges were within about 0.8 eV, as often high as low. MgO's was about 3 eV too low, and that of an oxide of Al and Ti 1.5 eV too high. So a change in the barrier for electrons between insulators was no better than predicting none. Where our DFT code holds a lanthanide's 4f shell in the core, it uses pslibrary's PAW files with an added f projector. That projector was set by agreement with VASP, so a repeat in VASP isn't wholly independent.", "caveats": ["The learned potential treated Nd as La. DFT has Nd with its 4f shell in the core, so the edges leave out any 4f levels.", "By our own rule, a cell is partly crystallised if its cations' strongest Bragg peak is over half a perfect crystal's. Glassy ones have 0.15 to 0.4 of it, and some lie between.", "The hybrid's gaps of these glasses can miss those of real films by about 2 eV either way. Silica's is 9.9 eV against a measured 8.9 (Afanas'ev and Stesmans, 2000), and MgO's barriers on GaN are 2.3 eV for holes and 0.1 for electrons, against a measured 1.2 and 2.8 (Supardan and colleagues, 2019)."], "quench_ps": 14.1, "partly_crystallised": false, "density_g_cm3": 5.261, "optical_permittivity_zz": 3.287, "gap_ev": {"r2scan": 4.231, "hse06": 5.265, "dielectric_dependent_pbe0": 6.498, "dielectric_dependent_pbe0_with_vibrations": 6.277}, "cations": {"Nd": {"anions_around": 7.182, "median_bond_angstrom": 2.473}, "Si": {"anions_around": 4.0, "median_bond_angstrom": 1.629}}, "largest_force_left_ev_angstrom": 0.054, "structure_from_learned_potential": {"lattice_angstrom": [[11.509, 0.0, 0.0], [0.0, 11.509, 0.0], [0.0, 0.0, 11.509]], "sites_fractional": [["O", 0.0736, 0.1285, 0.439], ["Si", 0.6828, 0.9428, 0.8722], ["O", 0.7031, 0.634, 0.6654], ["O", 0.1354, 0.3693, 0.216], ["Nd", 0.5732, 0.066, 0.1028], ["Si", 0.6455, 0.505, 0.6663], ["O", 0.5405, 0.1887, 0.2775], ["Nd", 0.1994, 0.5608, 0.2737], ["O", 0.5405, 0.4658, 0.7474], ["O", 0.9041, 0.7205, 0.2847], ["Nd", 0.0066, 0.3147, 0.3791], ["O", 0.6192, 0.4245, 0.1343], ["O", 0.9318, 0.7194, 0.938], ["O", 0.1617, 0.0546, 0.2298], ["O", 0.7519, 0.4078, 0.6696], ["Nd", 0.9006, 0.5033, 0.9666], ["Nd", 0.7997, 0.8131, 0.0721], ["Nd", 0.452, 0.1227, 0.4494], ["O", 0.2667, 0.7034, 0.5947], ["Nd", 0.566, 0.8853, 0.5977], ["O", 0.6332, 0.7239, 0.3091], ["O", 0.701, 0.8036, 0.8825], ["Si", 0.1992, 0.6601, 0.716], ["Nd", 0.1996, 0.0646, 0.0211], ["O", 0.5512, 0.9745, 0.9082], ["O", 0.3736, 0.5204, 0.5054], ["O", 0.8456, 0.2143, 0.3622], ["O", 0.9843, 0.8695, 0.1306], ["O", 0.8632, 0.1327, 0.6402], ["Si", 0.3711, 0.663, 0.5022], ["Si", 0.1174, 0.3649, 0.0733], ["O", 0.8439, 0.496, 0.3197], ["Nd", 0.3678, 0.2876, 0.1957], ["O", 0.985, 0.3239, 0.0471], ["O", 0.3004, 0.3332, 0.7846], ["O", 0.7398, 0.3839, 0.9372], ["O", 0.1042, 0.5016, 0.4392], ["O", 0.3712, 0.8818, 0.7384], ["O", 0.4682, 0.3083, 0.5419], ["Si", 0.8869, 0.4216, 0.7057], ["Nd", 0.3139, 0.8874, 0.2427], ["Nd", 0.8634, 0.1912, 0.9244], ["Nd", 0.1299, 0.8839, 0.5613], ["O", 0.1397, 0.7541, 0.2322], ["O", 0.7398, 0.8449, 0.5111], ["O", 0.0539, 0.1268, 0.8938], ["Si", 0.7318, 0.1082, 0.6757], ["O", 0.9453, 0.3281, 0.7916], ["Nd", 0.3479, 0.4691, 0.9274], ["Si", 0.4823, 0.4327, 0.4795], ["O", 0.5027, 0.8343, 0.1637], ["O", 0.2245, 0.2798, 0.0329], ["O", 0.7046, 0.2256, 0.0888], ["O", 0.2605, 0.8542, 0.0295], ["O", 0.5133, 0.9231, 0.3763], ["O", 0.7199, 0.971, 0.7369], ["O", 0.276, 0.2102, 0.363], ["Si", 0.3335, 0.0175, 0.7313], ["Nd", 0.4286, 0.8004, 0.9215], ["O", 0.4985, 0.4238, 0.3402], ["O", 0.1036, 0.7578, 0.7472], ["O", 0.0164, 0.8942, 0.3729], ["Nd", 0.4883, 0.2602, 0.7577], ["O", 0.0051, 0.5672, 0.1574], ["O", 0.7681, 0.0027, 0.9681], ["Si", 0.1873, 0.0973, 0.3613], ["O", 0.3332, 0.701, 0.3709], ["Nd", 0.8802, 0.7562, 0.7324], ["Si", 0.5908, 0.8547, 0.2789], ["O", 0.9617, 0.6521, 0.55], ["O", 0.4714, 0.625, 0.9925], ["O", 0.1407, 0.4881, 0.0], ["O", 0.2687, 0.9936, 0.4189], ["O", 0.684, 0.1847, 0.7824], ["Si", 0.8843, 0.5901, 0.2231], ["O", 0.1351, 0.5417, 0.6685], ["O", 0.6069, 0.4909, 0.5242], ["Nd", 0.8637, 0.0166, 0.4656], ["O", 0.6558, 0.0892, 0.5565], ["Si", 0.6412, 0.3383, 0.0251], ["O", 0.3466, 0.4906, 0.1525], ["O", 0.2766, 0.6428, 0.8319], ["O", 0.3789, 0.0751, 0.1324], ["O", 0.3209, 0.0903, 0.8511], ["O", 0.9541, 0.9076, 0.617], ["Nd", 0.7563, 0.6597, 0.4624], ["Nd", 0.1147, 0.7178, 0.9979], ["Si", 0.0429, 0.5389, 0.5595], ["Nd", 0.5231, 0.5933, 0.1796], ["O", 0.9637, 0.4185, 0.5825], ["Nd", 0.1393, 0.2237, 0.7497], ["O", 0.9056, 0.5462, 0.7681], ["O", 0.513, 0.3022, 0.9752], ["O", 0.6952, 0.9342, 0.2261], ["O", 0.4924, 0.7149, 0.5413], ["O", 0.2098, 0.0414, 0.6654], ["Nd", 0.6916, 0.3173, 0.2981], ["O", 0.4381, 0.0752, 0.6522], ["Si", 0.014, 0.8169, 0.2585], ["O", 0.7863, 0.6084, 0.1225]]}, "structure_after_r2scan": {"lattice_angstrom": [[11.067, -0.163, 0.114], [-0.163, 11.613, -0.009], [0.114, -0.009, 11.306]], "sites_fractional": [["O", 0.075, 0.1176, 0.4529], ["Si", 0.6767, 0.9502, 0.8744], ["O", 0.7032, 0.628, 0.6809], ["O", 0.121, 0.3695, 0.2216], ["Nd", 0.5844, 0.0637, 0.1162], ["Si", 0.6436, 0.4984, 0.6802], ["O", 0.5497, 0.1917, 0.2805], ["Nd", 0.1909, 0.5617, 0.2535], ["O", 0.5307, 0.4579, 0.7619], ["O", 0.8921, 0.7345, 0.2743], ["Nd", 0.029, 0.3058, 0.3972], ["O", 0.6174, 0.419, 0.1354], ["O", 0.9288, 0.7216, 0.9339], ["O", 0.1569, 0.0476, 0.2315], ["O", 0.7506, 0.4025, 0.6797], ["Nd", 0.8975, 0.5089, 0.9717], ["Nd", 0.8033, 0.8197, 0.0666], ["Nd", 0.4544, 0.1254, 0.4476], ["O", 0.2774, 0.7129, 0.5863], ["Nd", 0.5595, 0.8918, 0.5895], ["O", 0.6321, 0.7249, 0.3054], ["O", 0.6826, 0.8108, 0.8869], ["Si", 0.2072, 0.6635, 0.7106], ["Nd", 0.2017, 0.0654, 0.0268], ["O", 0.5457, 0.9867, 0.9236], ["O", 0.3722, 0.5185, 0.5107], ["O", 0.8569, 0.2223, 0.3597], ["O", 0.9939, 0.8764, 0.1207], ["O", 0.8697, 0.1293, 0.6413], ["Si", 0.3799, 0.6584, 0.4905], ["Si", 0.1136, 0.3647, 0.0762], ["O", 0.8047, 0.5195, 0.3223], ["Nd", 0.3787, 0.2895, 0.1947], ["O", 0.9763, 0.3314, 0.0402], ["O", 0.2889, 0.3283, 0.7882], ["O", 0.7398, 0.3878, 0.9307], ["O", 0.1043, 0.5098, 0.4273], ["O", 0.3852, 0.8796, 0.7456], ["O", 0.4611, 0.3036, 0.5485], ["Si", 0.8926, 0.4169, 0.7077], ["Nd", 0.3181, 0.8893, 0.2386], ["Nd", 0.8598, 0.1967, 0.9228], ["Nd", 0.1282, 0.8758, 0.5572], ["O", 0.1426, 0.7547, 0.2247], ["O", 0.7382, 0.8482, 0.51], ["O", 0.0489, 0.1203, 0.9061], ["Si", 0.7298, 0.1096, 0.6729], ["O", 0.9552, 0.3187, 0.7823], ["Nd", 0.3514, 0.4701, 0.9256], ["Si", 0.4802, 0.4279, 0.486], ["O", 0.5096, 0.84, 0.1568], ["O", 0.2227, 0.278, 0.0414], ["O", 0.7057, 0.2266, 0.0803], ["O", 0.2661, 0.8623, 0.0251], ["O", 0.5113, 0.9246, 0.3736], ["O", 0.7043, 0.9739, 0.7335], ["O", 0.2734, 0.2096, 0.3627], ["Si", 0.3363, 0.0096, 0.7344], ["Nd", 0.4432, 0.8005, 0.9278], ["O", 0.5038, 0.4187, 0.345], ["O", 0.1081, 0.7581, 0.7464], ["O", 0.0212, 0.8931, 0.3717], ["Nd", 0.4758, 0.2527, 0.7622], ["O", 0.9881, 0.5693, 0.1595], ["O", 0.7753, 0.0046, 0.9652], ["Si", 0.1879, 0.0902, 0.3633], ["O", 0.3434, 0.6877, 0.3548], ["Nd", 0.8798, 0.7471, 0.7323], ["Si", 0.5957, 0.8548, 0.2779], ["O", 0.9554, 0.653, 0.5479], ["O", 0.4743, 0.6251, 0.9965], ["O", 0.1457, 0.4943, 0.0127], ["O", 0.2748, 0.9915, 0.4189], ["O", 0.6805, 0.1853, 0.7816], ["Si", 0.8622, 0.6034, 0.2213], ["O", 0.1407, 0.5484, 0.6577], ["O", 0.6074, 0.4864, 0.5357], ["Nd", 0.8667, 0.0135, 0.4678], ["O", 0.6594, 0.0897, 0.547], ["Si", 0.638, 0.3379, 0.0212], ["O", 0.3514, 0.4817, 0.1531], ["O", 0.2813, 0.6443, 0.831], ["O", 0.3829, 0.0742, 0.1424], ["O", 0.3213, 0.0933, 0.8487], ["O", 0.9494, 0.9037, 0.6216], ["Nd", 0.7357, 0.661, 0.4705], ["Nd", 0.1215, 0.7239, 0.9855], ["Si", 0.042, 0.5439, 0.5515], ["Nd", 0.5306, 0.5891, 0.1804], ["O", 0.964, 0.4202, 0.5761], ["Nd", 0.1344, 0.2027, 0.75], ["O", 0.9163, 0.5397, 0.7723], ["O", 0.5022, 0.3036, 0.9761], ["O", 0.7081, 0.9364, 0.2292], ["O", 0.5092, 0.71, 0.5274], ["O", 0.2065, 0.0213, 0.6711], ["Nd", 0.7025, 0.3245, 0.2967], ["O", 0.4405, 0.0718, 0.6485], ["Si", 0.0158, 0.8219, 0.251], ["O", 0.7674, 0.6186, 0.113]]}, "run_times": ["r²SCAN and HSE06 on the channel's crystal in our DFT code (8 atoms): 8 s on 16 vCPUs (Intel Xeon).", "melt, quench and vibrations of the glass with PET-MAD, 6 runs (100 atoms): 1,886 to 2,344 s each on 4 vCPUs (AMD EPYC).", "r²SCAN relaxation of the glass in our DFT code, 6 runs (100 atoms): 106 to 655 s each on 16 vCPUs (AMD EPYC, Intel Xeon).", "levels of the glass in our DFT code, once with HSE06 and twice with dielectric-dependent PBE0, 6 runs (100 atoms): 160 to 350 s each on 16 vCPUs (AMD EPYC, Intel Xeon).", "melt and quench of the insulator on the channel with PET-MAD, 10 runs (280 atoms): 775 to 2,357 s each on 16 vCPUs (AMD EPYC, Intel Xeon).", "r²SCAN relaxation of the stack in our DFT code, 10 runs (376 atoms): 218 to 390 s each on 16 vCPUs (AMD EPYC, Intel Xeon)."]}